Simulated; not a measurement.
{"formula": "EuAl2O(BO3)2", "space_group": "R32", "property": "magnetic ground state among collinear orders", "method": {"name": "r²SCAN", "program": "dft", "known_error": "On compounds whose moments are Eu's in our tests, it told rightly whether a magnet has a net moment or is an antiferromagnet in 40 of 65, gave a net moment to 25 of the 51 antiferromagnets, and gave moments to all 6 that have no magnetic order. Its competing phases and elements may have used any of our builds. Put on one zero, their energies agreed within 0.13 meV per atom in nine of ten, but about one magnetic run in fifty ended in another state."}, "notes": ["The moments are spins alone, and a site's is that within a sphere whose radius is about 0.4 of its atom's shortest bond.", "r²SCAN can make the volume of a compound of divalent Eu 5% too small.", "r²SCAN puts europium's filled 4f states too high, so the real gap may be much wider than r²SCAN's."], "caution": "Some of these results are doubtful; see the notes after them.", "values": {"magnetic_order": "ferromagnetic", "kind_of_order_is_decided_in_this_method": false, "net_moment_μB_per_formula_unit": 7.0, "magnetisation_T": 0.49, "site_moments_μB": {"Eu": 6.79}, "list_of_orders": [{"order": "parallel spins", "energy_meV_per_magnetic_atom": 0}, {"order": "spins opposed in none of the Eu–Eu pairs at 4.90 Å and all at 8.51 Å", "energy_meV_per_magnetic_atom": 0.0}, {"order": "spins opposed in 2/3 of the Eu–Eu pairs at 4.90 Å and 2/3 at 8.51 Å", "energy_meV_per_magnetic_atom": 0.1}, {"order": "spins opposed in 2/3 of the Eu–Eu pairs at 4.90 Å and 1/3 at 8.51 Å", "energy_meV_per_magnetic_atom": 0.1}]}, "structure": {"cell": {"a": 4.9, "c": 24.077}, "sites": [["Eu", "3a", 0, 0, 0], ["Al", "6c", 0, 0, 0.4303], ["B", "6c", 0, 0, 0.2653], ["O", "3b", 0, 0, 0.5], ["O", "18f", 0.0295, 0.4201, 0.9342]], "relaxed_in": "r²SCAN", "starting_structure": "a calculated one, made by putting other elements into a structure from the Materials Project or the Crystallography Open Database and relaxing it with the learned potential PET-OMat"}, "ground_state": {"method": "r²SCAN", "program": "dft", "energy_above_hull_meV_per_atom": 27}, "notes_on_the_results": {"notes": ["By their coarse meshes of k-points, the list's energies can be several meV off.", "The lowest orders that were compared lie within 1 meV per magnetic atom of each other, so in this method the crystal would order only below about 10 K, if at all, unless other pairs of spins couple more strongly.", "The magnetic order is undecided, since the lowest states are too close to rank with confidence. One of them has opposed spins and no net moment, and the values are for another.", "This is the lowest state found from four collinear starts. The list's distances and energies, per Eu, are from rougher runs with fewer k-points, on the structure relaxed from parallel spins. With the full k-points, and relaxed only where that promised a gain, the best other state lies within 0.1 meV per Eu of it. The gap depends on the order: in r²SCAN and on the same k-points, another state, with opposed spins and no net moment, has a gap that is 0.05 eV wider."]}}